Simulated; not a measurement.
{"formula": "TaO(PO4)", "space_group": "P4/n", "property": "electronic permittivity and Born charges", "method": {"name": "HSE06 perturbation theory, with the ions held, on the structure from r²SCAN", "program": "dft", "known_error": "In our tests of HSE06 on 19 crystals without moments, the electronic permittivity was typically 2% from the measured one, and at worst 35% too low."}, "notes": ["The indices and the reflectance, at normal incidence, hold well below the gap and above the vibrations, and the polarisability is by Clausius and Mossotti's relation. A single permittivity is a mean over directions, and the single index and the reflectance follow from the mean electronic permittivity. The principal indices are listed lowest first, and the birefringence is their spread.", "Tensors have x along a and y in the plane of a and b, and a Born tensor is that of the atom at its site's listed position, with a row for each direction of the field. An element's sites are numbered in the structure's order.", "The structure's stability wasn't tested in HSE06.", "The values leave out spin–orbit coupling.", "The remaining notes are on the crystal's structure and ground state.", "In a wide-gap oxide of Ti, V, Nb, Ta, Mo or W, the gap in r²SCAN is typically 0 to 15% below the measured edge of absorption, by our tests."], "caution": "The crystal's structure or ground state is in some doubt; see the notes after the results.", "structure": {"origin_choice": 2, "cell": {"a": 6.447, "c": 3.998}, "sites": [["Ta", "2c", 0.25, 0.25, 0.2677], ["P", "2a", 0.25, 0.75, 0], ["O", "2c", 0.25, 0.25, 0.7206], ["O", "8g", 0.0557, 0.738, 0.7821]], "relaxed_in": "r²SCAN", "starting_structure": "a calculated one from the Materials Project"}, "values": {"electronic_permittivity": 3.53, "refractive_index": 1.88, "principal_refractive_indices": [1.859, 1.859, 1.918], "birefringence": 0.058, "reflectance_below_the_gap": 0.093, "electronic_polarisability_Å3_per_formula_unit": 9.07, "electronic_permittivity_tensor": [[3.46, 0, 0], [0, 3.46, 0], [0, 0, 3.68]], "born_charges_e": [{"site": "Ta", "mean": 6.65, "tensor": [[6.34, -0.13, 0], [0.13, 6.34, 0], [0, 0, 7.26]]}, {"site": "P", "mean": 4.68, "tensor": [[5.27, 0.18, 0], [-0.18, 5.27, 0], [0, 0, 3.5]]}, {"site": "O1", "mean": -2.48, "tensor": [[-1.04, 0.01, 0], [-0.01, -1.04, 0], [0, 0, -5.38]]}, {"site": "O2", "mean": -2.21, "tensor": [[-4.04, 0, -0.98], [0.03, -1.25, -0.01], [-0.65, -0.02, -1.35]]}]}, "ground_state": {"method": "r²SCAN", "program": "dft", "energy_above_hull_meV_per_atom": 20, "magnetic_order": "none"}, "notes_on_the_results": {"notes": ["The remaining notes are on the crystal's structure and ground state.", "The crystal lies 20 meV per atom above another structure of this formula, one from the Materials Project in space group Pnma."]}, "run_times": {"this_property": ["HSE06 single point (14 atoms, 16 k-points): 11 s on 16 vCPUs (AMD EPYC).", "HSE06 DFPT permittivity and Born charges with their ground state (14 atoms, 16 k-points, further k-points of its own for the field's response): 44 s on 16 vCPUs (AMD EPYC).", "Together these used 15 vCPU-minutes."]}}